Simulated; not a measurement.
{"formula": "Rb2Y2HfS6", "space_group": "C2/m", "property": "Bader charges", "method": {"name": "r²SCAN+rVV10, with Bader's analysis of the density", "program": "our DFT code", "known_error": "In our tests on over 100 crystals, our DFT code's and VASP's mean charges of an element differed by 0.01 e in the median, and by about 0.3 e at most, in perchlorates, where our DFT code's match a calculation with all the electrons."}, "notes": ["A Bader charge is not an oxidation state: in a salt it's usually smaller, and in an alloy it also counts how the atoms share the space.", "Our own script averages the atoms' charges, and gives any maximum of the density on a bond between two like atoms of a non-metal or metalloid to those atoms.", "The values leave out spin–orbit coupling.", "The remaining notes are on the crystal's structure and ground state.", "The gap in r²SCAN+rVV10 is typically 20 to 30% too narrow, by our tests."], "structure": {"cell": {"a": 6.774, "b": 11.653, "c": 8.091, "beta": 106.72}, "sites": [["Rb", "4g", 0, 0.1709, 0], ["Y", "4h", 0, 0.3335, 0.5], ["Hf", "2c", 0, 0, 0.5], ["S", "4i", 0.2492, 0, 0.3134], ["S", "8j", 0.2223, 0.1573, 0.6877]], "relaxed_in": "r²SCAN+rVV10", "starting_structure": "a calculated one from the Alexandria database"}, "values": {"mean_charges_e": {"Rb": 0.82, "Y": 2.03, "Hf": 2.29, "S": -1.33}, "mean_basin_volumes_Å3": {"Rb": 28.0, "Y": 14.3, "Hf": 12.4, "S": 32.7}}, "ground_state": {"method": "r²SCAN+rVV10", "program": "our DFT code", "energy_above_hull_meV_per_atom": 0, "magnetic_order": "none"}, "notes_on_the_results": {"notes": ["The basins leave out 4% of the cell, where the density is under 0.001 electrons per bohr³."]}, "run_times": {"this_property": ["Our DFT code, r²SCAN+rVV10 single point with Bader charges (11 atoms, 180 k-points): 19 s on 16 vCPUs (Intel Xeon)."]}}